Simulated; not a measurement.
{"formula": "Sr2ZnNbO6", "space_group": "C2/m", "property": "Bader charges", "method": {"name": "r²SCAN, with Bader's analysis of the density", "program": "our DFT code", "known_error": "In our tests on over 100 crystals, our DFT code's and VASP's mean charges of an element differed by 0.01 e in the median, and by about 0.3 e at most, in perchlorates, where our DFT code's match a calculation with all the electrons."}, "notes": ["A Bader charge is not an oxidation state: in a salt it's usually smaller, and in an alloy it also counts how the atoms share the space.", "Our own script averages the atoms' charges, and gives any maximum of the density on a bond between two like atoms of a non-metal or metalloid to those atoms.", "Electrons between the atoms, as in an electride, count as an atom's unless the density has a maximum there.", "The remaining notes are on the crystal's structure and ground state.", "Without a U, r²SCAN can turn an insulating oxide or halide with moments into a metal.", "r²SCAN can give a metal moments that are too large, or that the real one lacks, and can choose the wrong order."], "structure": {"cell": {"a": 9.73, "b": 5.605, "c": 5.65, "beta": 125.48}, "sites": [["Sr", "4i", 0.2507, 0, 0.7532], ["Zn", "2a", 0, 0, 0], ["Nb", "2d", 0, 0.5, 0.5], ["O", "4i", 0.2536, 0, 0.3037], ["O", "8j", 0.0261, 0.2529, 0.7721]], "relaxed_in": "r²SCAN", "starting_structure": "a calculated one from the Open Quantum Materials Database"}, "values": {"mean_charges_e": {"Sr": 1.64, "Zn": 1.49, "Nb": 2.79, "O": -1.26}, "mean_basin_volumes_Å3": {"Sr": 15.9, "Zn": 7.8, "Nb": 8.7, "O": 12.9}}, "ground_state": {"method": "r²SCAN", "program": "our DFT code", "energy_above_hull_meV_per_atom": 69, "magnetic_order": "ferromagnetic", "kind_of_order_is_decided_in_this_method": false}, "run_times": {"this_property": ["Our DFT code, r²SCAN single point with Bader charges (10 atoms, 700 k-points, spin-polarised): 33 s on 16 vCPUs (AMD EPYC)."]}}